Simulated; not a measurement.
{"formula": "La2FeSn2", "space_group": "C2/m", "property": "altermagnetism and spin splitting", "method": {"name": "r²SCAN", "program": "dft", "known_error": "Its classing of a given order agreed with a second analysis for all 137 antiferromagnets in our tests, so it is as sure as the calculated order and structure."}, "notes": ["In the calculated order, spins are opposed in all of the Fe–Fe pairs at 3.64 Å and in none at 4.70 Å. The real crystal's pattern can be another.", "The values leave out spin–orbit coupling.", "The remaining notes are on the crystal's structure and ground state.", "r²SCAN puts the magnetic metals Cr, Fe and Co too low in energy beside many of their compounds, so one that has been made can seem unstable, most of all where that element is among its competing phases.", "r²SCAN can give a metal moments that are too large, or that the real one lacks, and can choose the wrong order."], "caution": "The crystal's structure or ground state is in some doubt; see the notes after the results.", "values": {"is_altermagnet": false, "largest_spin_moment_within_a_sphere_μB": 2.98}, "structure": {"cell": {"a": 11.818, "b": 4.696, "c": 11.425, "beta": 118.77}, "sites": [["La", "4i", 0.0022, 0, 0.1684], ["La", "4i", 0.1865, 0, 0.6024], ["Fe", "4i", 0.2796, 0, 0.1333], ["Sn", "4i", 0.3424, 0, 0.9311], ["Sn", "4i", 0.4915, 0, 0.6293]], "relaxed_in": "r²SCAN", "starting_structure": "a guess, made by putting other elements into a structure that a learned potential had relaxed, and scaling its cell"}, "ground_state": {"method": "r²SCAN", "program": "dft", "energy_above_hull_meV_per_atom": 146, "magnetic_order": "antiferromagnetic"}, "notes_on_the_results": {"notes": ["It isn't an altermagnet, since a translation takes one spin's atoms to the other's, which makes the two spins' bands the same at every k-point. None of the orders that were searched is one.", "The remaining notes are on the crystal's structure and ground state.", "Against the structure on which the magnetic orders were first compared, the lowest one's relaxation strains the crystal by up to 1.1% and shifts atoms by up to 0.09 Å."]}}